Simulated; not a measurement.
{"property": "core-level binding energies and their shifts (XPS)", "surface": "bare C54-TiSi₂(001)", "species": "MoOCl4 (tetrachlorooxomolybdenum), adsorbed whole. Its O is bonded to 1 Ti of the surface; 3 of its Cl are each bonded to 1 Ti of the surface; its Mo is bonded to 2 Si and 1 Ti of the surface.", "structure_from": "r²SCAN+rVV10 in our DFT code relaxed it, after a search with a learned potential. It's the lowest structure found in which the adsorbate stays whole, but the search also met a lower product of a reaction. In that functional it lies at -6.88 eV from the clean slab and the free adsorbate.", "series": ["Core levels after adsorption of compounds of Mo on bare C54-TiSi₂(001), changing the ligands", "Core levels after adsorption of MoOCl4 on bare silicides and aluminides, changing the compound"], "slab": "The slab was cut from the bulk crystal, with 4 atomic layers. The lowest 2 are held at the bulk's places. Here its cell has 32 Ti, 64 Si, Mo, O and 4 Cl in all, on 1.57 nm², which makes 0.64 of the added species per nm². This four-layer slab takes a slight (2×1) distortion, which is calculated and not a measured one. The clean face is metastable, as a rearranged form of a slab of 96 atoms lies about 1.1 eV lower in r²SCAN+rVV10.", "definition": "A binding energy is the energy that takes one electron out of that atom's core shell, with the other electrons relaxed and the nuclei held, as in the main line of an X-ray photoelectron spectrum (XPS). It counts from the Fermi level. For a shift from a gas, the clean face's work function is added. A shift is this line less the other, so that a positive one is a higher binding energy. Its initial-state part is the change in the depth of the shell's Kohn–Sham level without a hole, and its final-state part is the rest, which is negative where the hole is better screened. Satellites, multiplets and vibrations are left out.", "method": "Plane-wave PAW DFT in VASP 6.6.1, in r²SCAN, RPBE and PBEsol, all on that one structure, with a cutoff of 450 eV, real-space projectors, Gaussian smearing of 0.15 eV, a Γ-centred 3×3 mesh, and the Coulomb kernel cut off across the vacuum. The PAW files are Ti_sv, Si_GW, Mo_sv, O and Cl_GW. Each energy is the difference of two self-consistent total energies, with and without the hole (ΔSCF). The hole is spherical and has no spin, and the rest of the core is frozen. The runs are spin-polarised, with a free moment. The electron goes to the Fermi level. Our own classical correction, for a charge and its mirror image with the calculated dipole, takes out the repulsion of the hole's periodic images. Where a run lost the species' moment, it was started again with a moment held at first and then freed, and the lower state is used, unless that start failed or strongly magnetised the slab. Charges are Bader's, from critic2, and count the hole's own. They're only a rough guide to a shift, since a hole makes its atom's basin swell, and the border between two atoms of one element moves easily. So a species' gain of Bader electrons overstates what the hole draws from the slab, most of all where its atom is bonded to the surface. A bond here is a distance within about 0.4 Å of the sum of two covalent radii.", "scale": "The calculation gives only differences, so each functional is made to match one measured line of each element, which no shift depends on: Mo 3d5/2 at 227.9 eV from the Fermi level in molybdenum (as given by the X-Ray Data Booklet); Cl 2p3/2 at 207.39 eV in HCl gas (as given by Beach, 1985); O 1s at 539.9 eV in H2O gas (as given by Ozaki et al., 2016); Ti 2p3/2 at 453.8 eV from the Fermi level in titanium (as given by the X-Ray Data Booklet); Si 2p3/2 at 107.1 eV in SiH4 gas (our estimate from the 107.3 eV that Ozaki et al., 2016 give for Si 2p, which we take for the doublet's centre).", "known_errors": "Our lab check was on faces of metals, clean and with atoms or small molecules. r²SCAN missed 19 measured shifts of the substrate's own top atoms by 0.07 eV on average, or 20% of their mean size (RPBE by 0.06 eV and PBEsol by 0.06 eV), and by 0.1 at most, and had the right sign in 15 of the 15 of 0.2 eV or more. It missed 34 binding energies by 0.20 eV on average, or 0.05% (RPBE by 0.26 eV and PBEsol by 0.27 eV), and by 0.7 at most. In a change of those from one species or surface to another it missed by 0.29 eV, or 23% of the changes' mean size. That met our own marks. It had no case like this one, with such a species on this sort of substrate, so these values' errors may be larger. A transition metal's own line in a compound is less sure: r²SCAN missed 6 measured shifts of Ti, Cr, Fe and Co between gases by 0.45 eV on average, or 18% (HSE06 by 0.30 eV). The scale of Mo and Ti is set in a metallic crystal, and carries over to other materials less well. On such scales r²SCAN's binding energies of gases were off from measurements by -0.1 to +0.1 eV for Sn, -1.2 to -0.3 eV for Ti, -1.1 to -0.3 eV for Cr, +0.3 to +0.4 eV for Fe and +0.2 to +0.9 eV for Co (at most 0.3%), and no other element was tested. A distance between such a line and another element's has that error too, and shifts between like compounds should be surer. On the molecules by which we chose the PAW files, r²SCAN's shifts differed on average from those of all-electron PySCF, whose whole core relaxes, by 0.17 eV for Mo (3%; 4 molecules; 0.04 eV in the final-state part alone), 0.09 eV for Cl (3%; 7 molecules; 0.03 eV in the final-state part alone), 0.03 eV for O (2%; 8 molecules; 0.05 eV in the final-state part alone), 0.09 eV for Ti (3%; 3 molecules; 0.10 eV in the final-state part alone) and 0.18 eV for Si (7%; 6 molecules; 0.11 eV in the final-state part alone). In tests on Al, Cu or Ru, a line moved by 0.02 eV on average and 0.07 at most with the holes twice as far apart, at the same coverage (6 holes, in PBEsol); by 0.01 eV on average and 0.02 at most with a finer k-mesh (6 holes, in PBEsol); by 0.04 eV on average and 0.14 at most with a cutoff of 600 eV and exact projectors (6 holes, in r²SCAN). At the top of a tall species the holes' distance moved one by 0.11 eV. No thicker slab of a metal was tested. No shift of a surface species from a free molecule was checked against measurements, and such a one also has the error of the face's vacuum level. The lines are for this coverage, and include the field of the species in the other cells. In three PBEsol tests outside metals, a quarter of the coverage moved a line by 0.14 to 0.37 eV, or 14 to 27% of the species' change to the vacuum level. A line also depends on its structure: bonds 0.02 Å shorter moved one molecule's Hf 4f by 0.22 eV.", "doubts_on_the_structure": ["It counts as whole, but has 1 Mo–O bond stretched by over 18%, and so has gone part of the way to a reaction."], "not_calculated": "The lines of 1 further sort of atom in or beside the species.", "substrate": {"about": "Its own lines are of a hole in a supercell of 108 atoms of the bulk crystal, at the slab's calculated lattice. The scales' crystals have lattices of their own, so even a pure metal's line can differ a little from the one that sets its scale.", "binding_energy_eV": {"Ti 2p3/2": {"r²SCAN": 453.35, "RPBE": 453.39, "PBEsol": 453.36}, "Si 2p3/2": {"r²SCAN": 98.97, "RPBE": 99.08, "PBEsol": 99.16}}, "clean_face's_work_function_eV": {"r²SCAN": 3.76, "RPBE": 3.66, "PBEsol": 3.84}, "work_function_with_the_species_in_r²SCAN_eV": 5.22}, "lines": [{"line": "Mo 3d5/2", "atom": "Mo1", "which_is": "Mo in MoOCl4, bonded to O and 4 Cl, and to 2 Si and Ti of the surface", "atoms_like_it_with_itself": 1, "bond_lengths_ang": {"O": [1.97], "Cl": [2.36, 2.54, 2.67, 2.67], "surface Si": [2.5, 2.51], "surface Ti": [3.15]}, "height_over_the_clean_face's_outermost_heavy_atom_ang": 2.0, "doubt": "The atom has a moment, so its measured line is split by the hole's spin, and this is only about the mean of those parts.", "binding_energy_eV": {"r²SCAN": 228.49, "RPBE": 228.39, "PBEsol": 228.38}, "shifts": [{"from": "free MoOCl4's Mo bonded to O and 4 Cl", "eV": {"r²SCAN": -7.83, "RPBE": -7.5, "PBEsol": -7.31}, "initial-state_part_in_r²SCAN_eV": -4.65}], "in_r²SCAN": {"bader_charge_without_and_with_the_hole_e": [1.33, 0.92], "species'_gain_of_bader_electrons_with_the_hole": 1.21, "moment_without_and_with_the_hole_muB": [0.91, 0.73], "correction_for_the_hole's_images_already_included_eV": 0.0}}, {"line": "Cl 2p3/2", "atom": "Cl2", "which_is": "Cl in MoOCl4, bonded to Mo, and to Ti of the surface", "atoms_like_it_with_itself": 3, "bond_lengths_ang": {"Mo": [2.67], "surface Ti": [2.57]}, "height_over_the_clean_face's_outermost_heavy_atom_ang": 2.2, "binding_energy_eV": {"r²SCAN": 198.47, "RPBE": 198.53, "PBEsol": 198.62}, "shifts": [{"from": "free MoOCl4's Cl bonded to Mo", "eV": {"r²SCAN": -3.56, "RPBE": -3.5, "PBEsol": -3.35}, "initial-state_part_in_r²SCAN_eV": -1.35}], "in_r²SCAN": {"bader_charge_without_and_with_the_hole_e": [-0.62, -0.04], "species'_gain_of_bader_electrons_with_the_hole": 0.57, "range_of_the_like_atoms'_initial-state_shifts_from_this_one_eV": [-0.17, 0.03], "correction_for_the_hole's_images_already_included_eV": -0.01}}, {"line": "O 1s", "atom": "O3", "which_is": "O in MoOCl4, bonded to Mo, and to Ti of the surface", "atoms_like_it_with_itself": 1, "bond_lengths_ang": {"Mo": [1.97], "surface Ti": [1.77]}, "height_over_the_clean_face's_outermost_heavy_atom_ang": 1.9, "binding_energy_eV": {"r²SCAN": 529.26, "RPBE": 529.36, "PBEsol": 529.6}, "shifts": [{"from": "free MoOCl4's O bonded to Mo", "eV": {"r²SCAN": -6.1, "RPBE": -5.9, "PBEsol": -5.67}, "initial-state_part_in_r²SCAN_eV": -3.56}], "in_r²SCAN": {"bader_charge_without_and_with_the_hole_e": [-1.0, -0.7], "species'_gain_of_bader_electrons_with_the_hole": 0.82, "correction_for_the_hole's_images_already_included_eV": 0.0}}, {"line": "Cl 2p3/2", "atom": "Cl4", "which_is": "Cl in MoOCl4, bonded to Mo", "atoms_like_it_with_itself": 1, "bond_lengths_ang": {"Mo": [2.36]}, "height_over_the_clean_face's_outermost_heavy_atom_ang": 4.3, "doubt": "The hole draws much of an electron from the slab, although it lies over 4 Å above the surface. That state may be weak in a spectrum, whose main line would then lie higher.", "binding_energy_eV": {"r²SCAN": 196.97, "RPBE": 197.11, "PBEsol": 197.18}, "shifts": [{"from": "free MoOCl4's Cl bonded to Mo", "eV": {"r²SCAN": -5.06, "RPBE": -4.91, "PBEsol": -4.79}, "initial-state_part_in_r²SCAN_eV": -3.28}], "in_r²SCAN": {"bader_charge_without_and_with_the_hole_e": [-0.56, 0.03], "species'_gain_of_bader_electrons_with_the_hole": 0.82, "correction_for_the_hole's_images_already_included_eV": -0.09}}, {"line": "Ti 2p3/2", "atom": "Ti5", "which_is": "surface Ti bonded to 8 Si, and to Cl and Mo of the species", "atoms_like_it_with_itself": 1, "bond_lengths_ang": {"Si": "2.58 to 2.85", "species Cl": [2.35], "species Mo": [3.15]}, "height_over_the_clean_face's_outermost_heavy_atom_ang": 0.0, "binding_energy_eV": {"RPBE": 454.03, "PBEsol": 454.0}, "shifts": [{"from": "the substrate's own line", "eV": {"RPBE": 0.63, "PBEsol": 0.64}, "initial-state_part_in_r²SCAN_eV": 0.96}], "in_r²SCAN": {"bader_charge_without_and_with_the_hole_e": [1.37, 0.96], "correction_for_the_hole's_images_already_included_eV": 0.0}}, {"line": "Si 2p3/2", "atom": "Si6", "which_is": "surface Si bonded to Si and 4 Ti, and to Mo of the species", "atoms_like_it_with_itself": 1, "bond_lengths_ang": {"Si": [2.44], "Ti": [2.52, 2.62, 2.71, 2.8], "species Mo": [2.5]}, "height_over_the_clean_face's_outermost_heavy_atom_ang": -0.1, "binding_energy_eV": {"r²SCAN": 99.13, "RPBE": 99.24, "PBEsol": 99.33}, "shifts": [{"from": "the substrate's own line", "eV": {"r²SCAN": 0.15, "RPBE": 0.16, "PBEsol": 0.17}, "initial-state_part_in_r²SCAN_eV": 0.16}], "in_r²SCAN": {"bader_charge_without_and_with_the_hole_e": [-0.39, -1.01], "correction_for_the_hole's_images_already_included_eV": 0.0}}, {"line": "Ti 2p3/2", "atom": "Ti7", "which_is": "surface Ti bonded to 8 Si, and to Cl of the species", "atoms_like_it_with_itself": 2, "bond_lengths_ang": {"Si": "2.61 to 2.85", "species Cl": [2.56]}, "height_over_the_clean_face's_outermost_heavy_atom_ang": 0.1, "binding_energy_eV": {"r²SCAN": null, "RPBE": null, "PBEsol": null}}, {"line": "Ti 2p3/2", "atom": "Ti8", "which_is": "surface Ti bonded to 8 Si, and to O of the species", "atoms_like_it_with_itself": 1, "bond_lengths_ang": {"Si": "2.62 to 2.87", "species O": [1.77]}, "height_over_the_clean_face's_outermost_heavy_atom_ang": 0.2, "binding_energy_eV": {"r²SCAN": null, "RPBE": null, "PBEsol": null}}], "agreement_of_the_functionals": {"shifts_whose_sign_they_agree_on": 6, "shifts_whose_sign_they_disagree_on": 0, "their_mean_span": "0.25 eV, or 6% of the shifts' mean size"}, "clean_face's_top_atoms'_binding_energies_in_r²SCAN_eV": ["Si bonded to 2 Si and 4 Ti, 0.1 Å deep: 99.04", "Ti bonded to 8 Si, 0.1 Å deep: 453.74", "Ti bonded to 10 Si, 2.2 Å deep: 453.35", "Ti bonded to 10 Si, 2.1 Å deep: 453.68", "Si bonded to 2 Si and 5 Ti, 2.2 Å deep: 99.11"], "structure": {"about": "In Å, with z along the outward normal. The atoms with lines are numbered, and the rest of the species and the slab's nearest atoms follow.", "cell_ang": [[12.547, 0.0, 0.0], [-1.763, 12.492, 0.0], [0.0, 0.0, 21.0]], "atoms": ["Mo1 0.00 0.00 0.00", "Cl2 -2.55 0.75 0.25", "O3 -0.38 -1.93 -0.08", "Cl4 -0.02 -0.13 2.35", "Ti5 0.46 2.42 -1.96", "Si6 -1.30 0.25 -2.12", "Ti7 3.98 -0.67 -1.92", "Ti8 -0.44 -2.20 -1.83", "Cl 0.54 2.45 0.38", "Cl 2.57 -0.68 0.22", "Si -0.88 -0.98 -4.18", "Si 1.37 0.00 -2.10", "Ti -1.77 1.67 -4.15", "Ti -3.94 0.86 -1.91", "Si 0.90 1.16 -4.18", "Si 0.00 3.77 -4.15", "Si 3.24 1.82 -2.14", "Si 4.87 -3.13 -2.08", "Si 3.58 0.60 -4.19", "Si 4.51 -1.96 -4.18", "Si -3.20 -1.62 -2.14", "Si 0.04 -3.56 -4.14", "Si 5.87 1.29 -2.00", "Si 6.72 -1.10 -2.00", "Si 2.16 4.65 -2.11", "Si -0.41 5.11 -2.03", "Si -2.26 3.16 -2.14", "Si -2.17 -4.44 -2.11", "Si 2.30 -2.96 -2.14", "Si 0.46 -4.92 -2.03", "Si -3.55 -0.41 -4.19", "Ti 1.80 -1.47 -4.14", "Ti 2.73 3.23 -4.18", "Ti 6.29 0.10 -4.22"]}, "run_times": ["the ground state of a slab in VASP, in PBEsol and then RPBE and then r²SCAN (102 atoms): 4,110 s on 32 vCPUs (AMD EPYC).", "a core hole of a slab in VASP, in PBEsol and then RPBE and then r²SCAN, 8 runs (102 atoms): 3,942 to 7,301 s each on 32 vCPUs (AMD EPYC, Intel Xeon).", "a core hole of a slab in VASP, in r²SCAN and then RPBE and then PBEsol (102 atoms): 2,981 s on 32 vCPUs (AMD EPYC)."]}